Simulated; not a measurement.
{"formula": "CdTe", "space_group": "F-43m", "property": "point defect", "of": {"defect": "F on Te's site"}, "method": {"name": "r²SCAN+rVV10 supercell at one k-point, searched from several starting structures in PBEsol, corrected for its size, and set against HSE06's band edges, with the energies of the states that are stable or nearly so from a larger supercell of 128 atoms", "program": "VASP 6.6.1, with our DFT code for the band edges and the permittivity, and pydefect 0.10.1 for the correction", "known_error": "Twenty donors' levels were 0.15 eV from measured ones on average, but the seven deeper than 0.1 eV were 0.4 off and the worst 1.4; formation energies were 0.5 eV off for Schottky and Frenkel pairs, nearly all in halides, and a like calculation of neutral oxygen vacancies was 0.8 eV off; those tests had no larger supercell."}, "notes": ["Charges from +1 to −1 were calculated, in a supercell of 54 atoms whose images lie 13.8 Å apart. There, at one mean-value k-point, away from Γ, VASP relaxed nine defect structures with PBEsol, and then, with r²SCAN+rVV10, the best at each charge that the defect held. A relaxation stops, often at its first step in the second functional, once it is predicted to gain under 4 meV more in the first or 8 meV in the second, and that gain is counted. One that runs out of steps may have up to 50 meV left. The size correction (after Kumagai and Oba) uses a static permittivity of 10.5.", "F₂ is taken as no richer than at 1000 K and 1 bar, and all else is at 0 K.", "Only the nearest neighbours are listed, so longer bonds may be left out.", "The remaining notes are on the crystal's structure and ground state.", "Without spin–orbit coupling, a narrow gap in r²SCAN+rVV10 of a compound of Sb, Te, Hg or Tl can be too wide as well as too narrow.", "With spin–orbit coupling a gap in r²SCAN+rVV10 is usually too narrow, so it needn't be nearer the real one than the gap without."], "structure": {"cell": {"a": 6.52}, "sites": [["Cd", "4a", 0, 0, 0], ["Te", "4c", 0.25, 0.25, 0.25]], "relaxed_in": "r²SCAN+rVV10", "starting_structure": "a measured one from the Crystallography Open Database"}, "values": {"host_band_gap_eV": 1.57, "stable_charges": [1, -1], "transition_levels": [{"charges": "+1/-1", "above_valence_band_eV": 1.14, "below_conduction_band_eV": 0.43}], "formation_energy_with_fermi_level_at_valence_band_top_eV": {"+1": 0.56, "0": 2.02, "-1": 2.84}, "formation_energy_with_fermi_level_in_mid_gap_eV": 1.34, "growth_for_these_energies": {"favours_the_defect": "most", "chemical_potentials_from_elements_at_0_K_eV": {"F": -3.79, "Te": -1.03}, "in_equilibrium_with": ["elemental Cd", "solid CdF₂ from the Materials Project"]}, "capture_of_a_carrier": {"charge_before": -1, "captures": "hole", "zero_phonon_line_eV": 0.83, "relaxation_energy_eV": 0.4, "mean_phonon_energy_meV": 13, "huang_rhys_factor": 31.1, "classical_barrier_to_nonradiative_capture_eV": 0.11, "emission_peak_if_radiative_eV": 0.42, "emission_width_at_300_K_eV": 0.34}}, "ground_state": {"method": "r²SCAN+rVV10", "program": "our DFT code", "energy_above_hull_meV_per_atom": 0, "magnetic_order": "none"}, "notes_on_the_results": {"notes": ["Aligned by the mean electrostatic potential, HSE06's valence-band top lies 0.22 eV below r²SCAN+rVV10's, and its conduction-band bottom 0.18 eV above r²SCAN+rVV10's, whose gap is 1.17 eV with the supercell's settings. These values leave out spin–orbit coupling, which narrows the ground state's gap by 0.26 eV. Unless it is said below, a deep level stays put while those edges move, so its depth changes by that edge's shift.", "With r²SCAN+rVV10, VASP also relaxed the states that are stable or nearly so in a larger supercell, of 128 atoms whose images lie 18.4 Å apart, and corrected them likewise. That changed their energies by 0.00 eV at +1, −0.07 eV at 0 and −0.05 eV at −1. The results include those changes, while the structures, the relaxation that follows a capture and any other state's energy are the first cell's. Counting from the valence-band top, the first cell alone gave (+1/−1) at 1.17 eV.", "The level (+1/−1) takes more than one electron at once (negative U), and there the charge 0 lies 0.32 eV higher.", "At a charge of +1, it has 2 Cd at 2.21 Å, where Te had 4 Cd at 2.82 Å, and lies 0.7 Å off the site. At a charge of −1, it has 3 Cd at 2.23 to 2.93 Å, where Te had 4 Cd at 2.82 Å, and lies 1.2 Å off the site, and 2 Cd atoms have moved 0.8 to 1.0 Å towards the defect's site.", "At a charge of −1 the defect can capture a hole from the valence-band top, which frees 0.83 eV. The atoms then move, by 10.8 amu^½ Å in mass-weighted distance, and give 0.40 eV to phonons, so the emission peaks at 0.42 eV. Of that relaxation, 0.05 eV is the correction for the cell's size, mostly for the ions' polarisation beyond it. The motion and its forces are only those within the cell. By the forces that set off that motion, the phonons' mean energy is 13 meV, and so the Huang–Rhys factor is 31. That makes the band 0.17 eV wide at half its height in the cold, and 0.34 eV at 300 K. The two states' parabolas cross 0.11 eV up, which is the classical barrier to capture without light. Any error in HSE06's gap passes into these energies. This capture is at the level (0/−1), 0.83 eV above the valence-band top and 0.75 eV below the conduction-band bottom. That isn't among the levels above, since the state at a charge of 0 misses being stable by 0.32 eV where it comes nearest. In that state, with one unpaired electron and 35% of the atoms' spin on two Cd, it has 4 Cd at 2.26 to 2.97 Å, where Te had 4 Cd at 2.82 Å, and lies 0.6 Å off the site. Stiff modes rule the phonons' mean energy, so the Huang–Rhys factor is a lower bound. In our tests in GaN, this method's emission peaks were 0.15 to 0.9 eV too low."]}, "run_times": {"this_property": ["Our DFT code, r²SCAN single point, 2 runs (2 atoms): 2 s (5×5×5 k-mesh) and 3 s (8×8×8 k-mesh) on 4 vCPUs (Intel Xeon 6975P-C).", "Our DFT code, r²SCAN single point with band energies, 3 runs (2 atoms): from 3 s (7×7×7 k-mesh, bands at 4 k-points) to 5 s (5×5×5 k-mesh, bands at 2 k-points) on 4 vCPUs, summing to 12 s.", "Our DFT code, HSE06 single point (2 atoms, 6×6×6 k-mesh): 4 s on 16 vCPUs (AMD EPYC).", "Our DFT code, r²SCAN DFPT Γ-point phonons, permittivity and Born charges with their ground state (2 atoms, 7×7×7 k-mesh, 10×10×10 k-mesh for the density and further k-points of its own for the field's response): 36 s on 4 vCPUs (AMD EPYC).", "pydefect, finite-size charge corrections, 11 runs: 2 s each on 4 vCPUs, summing to 22 s.", "Its runs, timed or not, include those on the perfect crystal, and any on an element, but not those behind its hull of competing phases."]}}